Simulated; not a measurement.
{"formula": "Mg2GeSiN4", "space_group": "Pmn2_1", "property": "point defect", "of": {"defect": "O on N's site", "site": ["N", "2a", 0, 0.6393, 0.6487]}, "method": {"name": "r²SCAN supercell at one k-point, searched from several starting structures in PBEsol, relaxed in VASP, given its energies by single points in our DFT code, corrected for its size, and set against HSE06's band edges", "program": "VASP 6.6.1 for the supercells' structures, with our DFT code for their energies, our DFT code for the band edges and the permittivity, and pydefect 0.10.1 for the correction", "known_error": "Twenty donors' levels were 0.15 eV from measured ones on average, but the seven deeper than 0.1 eV were 0.4 off and the worst 1.4; formation energies were 0.5 eV off for Schottky and Frenkel pairs, nearly all in halides, and a like calculation of neutral oxygen vacancies was 0.8 eV off. All those tests but the oxygen vacancies' had VASP's energies for the supercells, and not our DFT code's. The cells weren't relaxed again in our DFT code, which would usually change the energies only slightly."}, "notes": ["The remaining notes are on the crystal's structure and ground state.", "The gap in r²SCAN is typically 20 to 30% too narrow, by our tests."], "caution": "Some of these results are doubtful; see the notes after them.", "values": {"host_band_gap_eV": 3.97, "stable_charges": null, "transition_levels": [{"charges": "+1/0", "above_valence_band_eV": null, "below_conduction_band_eV": null}, {"charges": "0/-1", "above_valence_band_eV": null, "below_conduction_band_eV": null}], "formation_energy_with_fermi_level_at_valence_band_top_eV": {"+1": -0.6, "0": null, "-1": 6.0}, "formation_energy_with_fermi_level_in_mid_gap_eV": 1.38, "growth_for_these_energies": {"favours_the_defect": "most", "chemical_potentials_from_elements_at_0_K_eV": {"O": -5.07, "N": -1.03}, "in_equilibrium_with": ["the phases into which the crystal would decompose, in its place", "elemental Ge", "N₂ gas at 1000 K and 1 bar", "solid MgGeN₂ from the Materials Project", "solid MgO from the Materials Project"]}, "unpaired_electrons": {"+1": 0, "0": 1, "-1": 0}}, "structure": {"cell": {"a": 6.137, "b": 5.701, "c": 5.083}, "sites": [["Mg", "4b", 0.2497, 0.1688, 0], ["Ge", "2a", 0, 0.3494, 0.4904], ["Si", "2a", 0, 0.657, 0.99], ["N", "2a", 0, 0.377, 0.1261], ["N", "2a", 0, 0.6393, 0.6487], ["N", "4b", 0.2395, 0.8121, 0.0858]], "relaxed_in": "r²SCAN", "starting_structure": "a calculated one from the Alexandria database"}, "ground_state": {"method": "r²SCAN", "program": "our DFT code", "energy_above_hull_meV_per_atom": 55, "magnetic_order": "none"}, "notes_on_the_results": {"notes": ["Charges from +1 to −1 were calculated, in a supercell of 64 atoms whose images lie 9.8 Å apart. There, at one mean-value k-point, away from Γ, VASP relaxed 14 defect structures with PBEsol, and then, with r²SCAN, the best at each charge that the defect held. A relaxation stops, often at its first step in the second functional, once it is predicted to gain under 4 meV more in the first or 8 meV in the second, and that gain is counted. One that runs out of steps may have up to 50 meV left. The size correction (after Kumagai and Oba) uses a static permittivity of 7.2 to 9.1 by axis. Of three sites it is on the one that is lowest at a charge of +1, by 0.06 and 0.28 eV in PBEsol. Its other charges were started only there, and on another site its levels may differ.", "Aligned by the mean electrostatic potential, HSE06's valence-band top lies 0.70 eV below r²SCAN's, and its conduction-band bottom 0.18 eV above r²SCAN's, whose gap is 3.09 eV with the supercell's settings. Unless it is said below, a deep level stays put while those edges move, so its depth changes by that edge's shift.", "The formation energies and levels are from single points in our DFT code with r²SCAN, at the same k-point, on the structures that VASP relaxed: the perfect cell's and the defect's at charges of +1, 0 and −1, and also as the trapped electron distorts it. The elements' energies are our DFT code's too, as the chemical potentials are. The structures, the spins, the orbitals that decide which states count and the relaxation that follows a capture are VASP's. So are r²SCAN's own gap and band edges above.", "The charges' crossing (+1/−1) lies 3.30 eV above the valence-band top.", "At a charge of +1, it has 1 Si at 1.77 Å, 1 Ge at 1.96 Å and 2 Mg at 2.06 Å, where N had 1 Si at 1.74 Å, 1 Ge at 1.84 Å and 2 Mg at 2.03 Å. At a charge of −1, it has 1 Si at 1.64 Å and 2 Mg at 1.91 Å, where N had 1 Si at 1.74 Å, 1 Ge at 1.84 Å and 2 Mg at 2.03 Å (of which 1 Ge is now 2.89 Å away), and lies 1.1 Å off the site. At a charge of 0 the defect has the localised electron. 41% of its orbital is on one Ge, with 15% on one O and 34% in all on three N nearby. The Ge's 3 bonds to N, of 1.86 Å, lengthen by between 0.06 and 0.09 Å, and its bond to O, of 1.96 Å, lengthens by 0.48 Å.", "These energies put the crystal 55 meV per atom above its competing phases of other formulas, so it is taken as level with them, which narrows the chemical potentials' range or fixes them.", "The following capture's numbers are only for information, and aren't settled, since the energy of one of its two charges isn't. At a charge of 0 the defect can capture a hole from the valence-band top, which frees 3.13 eV. The atoms then move, by 2.5 amu^½ Å in mass-weighted distance, and give 1.58 eV to phonons, so the emission peaks at 1.55 eV. Of that relaxation, 0.23 eV is the correction for the cell's size, mostly for the ions' polarisation beyond it. The motion and its forces are only those within the cell. By the forces that set off that motion, the phonons' mean energy is 57 meV, and so the Huang–Rhys factor is 28. That makes the band 0.71 eV wide at half its height in the cold, and 0.79 eV at 300 K. The two states' parabolas cross 0.38 eV up, which is the classical barrier to capture without light. Any error in HSE06's gap passes into these energies.", "At a charge of 0 the electron is loosely trapped. In our tests such ones came out up to 1.1 eV deeper than in HSE06, so that charge's energy and levels aren't settled.", "These numbers aren't settled, and are only for information. The charges that came out stable are +1, 0 and −1. With the Fermi level at the valence-band top, the formation energy came out at 2.53 eV at a charge of 0. A localised carrier's energy is from an orbital of the distorted cell without it, and moves with its band edge from r²SCAN to HSE06. Counted from the valence-band top, the runs put the level (+1/0) at 3.13 eV and the level (0/−1) at 3.48 eV.", "N₂ and O₂ are taken as no richer than at 1000 K and 1 bar, and all else is at 0 K. With the Fermi level less than 0.60 eV above the valence-band top its energy is below zero, so it would form until it had pushed the Fermi level back. No growth is in equilibrium with so unstable a crystal. Its own atoms' chemical potentials are on average 0.05 eV higher than those that are used, and one element's may be many times that, which would shift the formation energies, but not the levels.", "Only the nearest neighbours are listed, so longer bonds may be left out. HSE06 often makes so wide a gap too narrow, by a few tenths of an eV or, in the widest, by over 2 eV, so levels may lie further from one edge or both than is given, and one just inside the true gap may be missed. The edges' error also passes into the formation energies of charged states, and of those with a shallow or localised carrier."]}, "run_times": {"this_property": ["Our DFT code, r²SCAN single point, 6 runs: from 10 s (16 atoms, 54 k-points) to 44 s (64 atoms, 1 k-point, spin-polarised) on 4 vCPUs (Intel Xeon), summing to 2.6 min.", "Our DFT code, HSE06 single point (16 atoms, 36 k-points): 36 s on 16 vCPUs (Intel Xeon).", "Our DFT code, r²SCAN single point with band energies, 2 runs (16 atoms, 108 k-points): 10 s (bands at 4 k-points) and 20 s (bands at 14 k-points) on 4 vCPUs.", "Our DFT code, r²SCAN DFPT Γ-point phonons, permittivity and Born charges with their ground state (16 atoms, 54 k-points, further k-points of its own for the field's response): 78 s on 4 vCPUs (AMD EPYC 9R45).", "pydefect, finite-size charge corrections, 17 runs: 2 to 3 s each on 4 vCPUs, summing to 42 s.", "Its runs, timed or not, include those on the perfect crystal, and any on an element, but not those behind its hull of competing phases."]}}